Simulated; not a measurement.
{"subject": "A step of wet etching: the Si–O bond of Si(OSi(OH)₃)₂F–OSi(OH)₃, attacked in water by F⁻, with 3 further water molecules", "context": "The cluster is a free molecule that stands for one site of SiO₂, with no lattice to hold it. The etchant is met in ammonium fluoride and buffered HF. Clusters and etchants are crossed systematically, so this needn't be a workable etch, and one step's rate isn't a film's etch rate.", "cluster_smiles": "O[Si](O)(O)O[Si:1](F)(O[Si](O)(O)O)[O:2][Si](O)(O)O", "etchant_smiles": "[F-:3]", "numbered_atoms": "1 is the centre, 2 leaves it, and 3 or an atom like it attacks. Protons on N, O, S and halogens are free to move, so the names are of the starting forms.", "total_charge": -1, "method": {"search": "A learned potential (OrbMol-v2), with a correction for the solvent that we fitted to DFT, searched at random for the complexes, intermediates and saddles, with protons passing directly or by way of the other molecules. It kept only paths on which the named etchant breaks the named bond, though a water may bind the centre too, and which leave the cluster's other bonds whole. So an attack by another of the molecules, on another bond or on a capping group may be faster. Most of that search ran on a quicker network that we taught to copy the potential, which then refined the lowest. All structures are closed shells, so no path by way of radicals, or of the solid's own electrons and holes, was searched.", "structures_and_vibrations": "B3LYP-D4 in PySCF, in a C-PCM continuum of water with SMD's radii (but at least 2 Å for metals), then converged the lowest candidates, followed each saddle downhill to both its ends by relaxations in short steps, and gave the vibrations, by differences of its forces. Its basis is def2-SVP on H to F, and def2-TZVP on heavier atoms without the main groups' f functions, with diffuse functions on N, chalcogens and halogens. Every structure, vibration and energy here is from DFT or beyond. ", "energies": "Final energies are single points by PySCF, in the def2-TZVPD basis with density fitting, in SMD's continuum of water at 25 °C, with SMD18's radii for Br and I and at least 2 Å for each metal. Elements past Kr have def2's scalar-relativistic core potentials, and there is no other relativity, no spin–orbit coupling and no counterpoise correction. The second continuum is C-PCM, with 1.2 times the van der Waals radii (1.32 Å for H, and at least 2.4 Å for metals) and no surface tensions. The values in a vacuum are on the same structures. There most ions with two or more negative charges don't bind their last electrons, which only the basis holds in. CCSD(T) is a composite estimate of its basis limit in a vacuum, with ωB97M-V's solvation energy added: Hartree–Fock in quadruple zeta, MP2's correlation extrapolated from triple and quadruple zeta (both by PySCF), and Psi4's DLPNO-CCSD(T) less its local MP2 in triple zeta, with its normal cut-offs, but for a tight one on pairs and looser ones on triples. The bases are jun-cc-pV(n+d)Z for H, B to F and Al to Cl, cc-pwCVnZ for the d block, and aug-cc-pwCVnZ less its highest diffuse shell for the heavier p block, with core potentials from Cu on. The d block's outer cores and the heavier p block's d shells are correlated, and other cores are frozen. On 14 small reactions of ours, the local approximation was 0.014 eV (0.6% of their mean size) from canonical CCSD(T) on average, and at most 0.04 eV (3%), and bound every complex a little too weakly.", "charges_and_bond_orders": "Charges, Wiberg's bond orders (both in intrinsic atomic orbitals) and frontier levels are ωB97M-V's in SMD. Atoms are numbered by their lines in that point's own structure, and angles are in degrees.", "free_energies": "A free energy adds to each method's energy the zero-point and thermal terms of a rigid rotor and harmonic oscillator, with Grimme's free-rotor entropy for soft modes, at 1 mol/L. Each state is the lowest arrangement that was found for it, with no symmetry number or entropy of conformers, so values are for one bond. Changes of conformer and of hydrogen bonds, the moves of protons away from an intermediate's centre or within the reactants' and products' complexes, and a metal's uptake of water are all taken to be fast.", "barriers_and_rates": "The barrier is the largest rise in free energy along the path, from the separate reactants, their complex, or any intermediate that is reached before that rise's top. B3LYP-D4, with estimated thermal terms, judges which minima off the path are so reached. But where such a minimum seemed deep enough to raise the barrier, and its way in lay within about 30 kJ/mol of that top, ωB97M-V at 25 °C settles it for all methods. Every method's barrier is along the path that is lowest by ωB97M-V, which needn't be its own lowest. Rates are Eyring's, with no tunnelling or recrossing. The continuum is that of pure water at 25 °C at every temperature, which is a rough stand-in for a hot or concentrated bath, and its own entropy is counted in the energy. Bringing molecules together costs a gas's entropy here, so a barrier from the separate reactants probably grows too fast with temperature, by roughly 15 kJ/mol in 100 K, and these rates give no reliable activation energy."}, "known_errors": "These calculations missed their check against measurements, in every method. On 31 measured rates of molecules in water, ωB97M-V's barriers are 13 kJ/mol (17%) off on average, which is over a hundredfold in rate. It orders 49 of 53 clearly different pairs of molecules' rates rightly, but its differences are about as far off as the measured ones are large. Against 19 etch rates of Si, Ge and their compounds, each taken as one site's barrier, it's 27 kJ/mol (30%) off, and orders only 16 of 21 clear pairs rightly, so it doesn't predict selectivities. Its 22 activation energies are 30 kJ/mol (51%) too low on average. No molecule tested an oxidation, fluoride's attack on Si, or any bond of Si or Ge but Si–O, and nothing tested HfO₂, ZrO₂, a low-k film or any III–V compound but AlN. For Si–O bonds, ωB97M-V's barriers are 13 kJ/mol (19%) too high on average for four methylsiloxanes with H₃O⁺ and OH⁻, but 30 (30%) too low against six etch rates of silica. In our own tests, three new searches in place of the one, with an earlier and less thorough way of following them up, moved 102 barriers by 4 kJ/mol (6%) on average, 13 of them by over 10, and by at most 26. Converging and vibrating the structures again in a triple-zeta basis on every atom moved 21 smaller cases' barriers by 1.2 kJ/mol (1.4%) on average, and by at most 4. The forces leave out the grid's response. Adding it, on a finer grid, moved 34 structures' free energies by 0.3 kJ/mol on average (0.4% of a typical barrier), and by at most 3.", "separate_reactants": {"about": "The zero of every level is the cluster alone at 1 mol/L, and the etchant together with its waters at 1 mol/L, each in the continuum.", "cluster": {"centre": "Si6", "centre's_charge": 2.04, "centre's_neighbours": [{"atoms": "Si6–O13", "group": "O(Si), which leaves", "length_ang": 1.612, "bond_order": 0.74, "charge": -1.02, "hydrogen_bonds_accepted": 0}, {"atoms": "Si6–O5", "group": "O(Si)", "length_ang": 1.611, "bond_order": 0.74, "charge": -1.02, "hydrogen_bonds_accepted": 0, "angle_from_the_leaving_atom": 111}, {"atoms": "Si6–F7", "group": "F", "length_ang": 1.593, "bond_order": 0.65, "charge": -0.57, "hydrogen_bonds_accepted": 0, "angle_from_the_leaving_atom": 108}, {"atoms": "Si6–O8", "group": "O(Si)", "length_ang": 1.611, "bond_order": 0.74, "charge": -1.02, "hydrogen_bonds_accepted": 0, "angle_from_the_leaving_atom": 111}], "highest_filled_eV": -11.605, "lowest_empty_eV": 0.393}, "etchant_with_its_waters": {"molecules": "F⁻ + 3 H₂O", "highest_filled_eV": -11.043, "imaginary_modes_counted_as_real_per_cm": ["44i"]}}, "mechanism": "associative: the centre takes a new group, and the bond breaks afterwards", "lowest_path_found": [{"point": "the reactants' complex", "molecules": "Si₄H₉O₁₂F + F⁻ + 3 H₂O", "free_energy_at_25_C_kJ_per_mol": {"ωB97M-V": -14.5, "PBE0-D3(BJ)": -24.7, "r²SCAN-D4": -30.1, "LC-ωPBE-D3(BJ)": -12.0, "ωB97M-V in C-PCM": -22.9}, "energy_without_thermal_terms_by_ωB97M-V_kJ_per_mol": -99.5, "centre": "Si6", "centre's_charge": 2.03, "centre's_neighbours": [{"atoms": "Si6–O13", "group": "O(Si), which leaves", "length_ang": 1.608, "bond_order": 0.75, "charge": -1.02, "hydrogen_bonds_accepted": 0}, {"atoms": "Si6–O5", "group": "O(Si)", "length_ang": 1.609, "bond_order": 0.75, "charge": -1.02, "hydrogen_bonds_accepted": 0, "angle_from_the_leaving_atom": 112}, {"atoms": "Si6–F7", "group": "F", "length_ang": 1.602, "bond_order": 0.64, "charge": -0.58, "hydrogen_bonds_accepted": 0, "angle_from_the_leaving_atom": 107}, {"atoms": "Si6–O8", "group": "O(Si)", "length_ang": 1.605, "bond_order": 0.75, "charge": -1.02, "hydrogen_bonds_accepted": 0, "angle_from_the_leaving_atom": 112}]}, {"point": "saddle 1", "what": "Between the two ends of its descents, Si6–F18 forms.", "unstable_mode_per_cm": "157i", "that_mode_mostly_changes": ["Si6–F18"], "free_energy_at_25_C_kJ_per_mol": {"ωB97M-V": 12.8, "PBE0-D3(BJ)": 20.6, "r²SCAN-D4": 8.1, "LC-ωPBE-D3(BJ)": 25.3, "ωB97M-V in C-PCM": 10.4}, "energy_without_thermal_terms_by_ωB97M-V_kJ_per_mol": -76.4, "note": "By ωB97M-V, with the thermal terms, it lies under a neighbouring minimum, and so is no barrier from that side.", "centre": "Si6", "centre's_charge": 1.97, "centre's_neighbours": [{"atoms": "Si6–O13", "group": "O(Si), which leaves", "length_ang": 1.639, "bond_order": 0.7, "charge": -1.01, "hydrogen_bonds_accepted": 0}, {"atoms": "Si6–O5", "group": "O(Si)", "length_ang": 1.634, "bond_order": 0.72, "charge": -1.01, "hydrogen_bonds_accepted": 0, "angle_from_the_leaving_atom": 120}, {"atoms": "Si6–F7", "group": "F", "length_ang": 1.66, "bond_order": 0.55, "charge": -0.63, "hydrogen_bonds_accepted": 0, "angle_from_the_leaving_atom": 95}, {"atoms": "Si6–O8", "group": "O(Si)", "length_ang": 1.628, "bond_order": 0.71, "charge": -1.01, "hydrogen_bonds_accepted": 0, "angle_from_the_leaving_atom": 118}, {"atoms": "Si6–F18", "group": "F", "length_ang": 2.08, "bond_order": 0.26, "charge": -0.63, "hydrogen_bonds_accepted": 2, "angle_from_the_leaving_atom": 85}]}, {"point": "intermediate 1", "what": "an adduct", "molecules": "Si₄H₉O₁₂F₂⁻ + 3 H₂O", "free_energy_at_25_C_kJ_per_mol": {"ωB97M-V": 13.8, "PBE0-D3(BJ)": 15.2, "r²SCAN-D4": 6.4, "LC-ωPBE-D3(BJ)": 21.2, "ωB97M-V in C-PCM": 7.6}, "energy_without_thermal_terms_by_ωB97M-V_kJ_per_mol": -73.5, "centre": "Si6", "centre's_charge": 1.97, "centre's_neighbours": [{"atoms": "Si6–O13", "group": "O(Si), which leaves", "length_ang": 1.651, "bond_order": 0.66, "charge": -1.02, "hydrogen_bonds_accepted": 0}, {"atoms": "Si6–O5", "group": "O(Si)", "length_ang": 1.725, "bond_order": 0.58, "charge": -1.03, "hydrogen_bonds_accepted": 0, "angle_from_the_leaving_atom": 94}, {"atoms": "Si6–F7", "group": "F", "length_ang": 1.642, "bond_order": 0.59, "charge": -0.6, "hydrogen_bonds_accepted": 0, "angle_from_the_leaving_atom": 120}, {"atoms": "Si6–O8", "group": "O(Si)", "length_ang": 1.659, "bond_order": 0.66, "charge": -1.02, "hydrogen_bonds_accepted": 0, "angle_from_the_leaving_atom": 121}, {"atoms": "Si6–F18", "group": "F", "length_ang": 1.772, "bond_order": 0.45, "charge": -0.63, "hydrogen_bonds_accepted": 1, "angle_from_the_leaving_atom": 88}]}, {"point": "saddle 2", "what": "Between the two ends of its descents, Si6–O13 breaks.", "unstable_mode_per_cm": "162i", "that_mode_mostly_changes": ["Si6–O13"], "free_energy_at_25_C_kJ_per_mol": {"ωB97M-V": 53.6, "PBE0-D3(BJ)": 56.5, "r²SCAN-D4": 43.0, "LC-ωPBE-D3(BJ)": 62.8, "ωB97M-V in C-PCM": 49.5}, "energy_without_thermal_terms_by_ωB97M-V_kJ_per_mol": -32.1, "centre": "Si6", "centre's_charge": 2.02, "centre's_neighbours": [{"atoms": "Si6–O13", "group": "O(Si), which leaves", "length_ang": 2.338, "bond_order": 0.21, "charge": -1.02, "hydrogen_bonds_accepted": 2}, {"atoms": "Si6–O5", "group": "O(Si)", "length_ang": 1.608, "bond_order": 0.73, "charge": -1.01, "hydrogen_bonds_accepted": 0, "angle_from_the_leaving_atom": 84}, {"atoms": "Si6–F7", "group": "F", "length_ang": 1.644, "bond_order": 0.58, "charge": -0.61, "hydrogen_bonds_accepted": 0, "angle_from_the_leaving_atom": 173}, {"atoms": "Si6–O8", "group": "O(Si)", "length_ang": 1.607, "bond_order": 0.74, "charge": -1.01, "hydrogen_bonds_accepted": 0, "angle_from_the_leaving_atom": 85}, {"atoms": "Si6–F18", "group": "F", "length_ang": 1.607, "bond_order": 0.63, "charge": -0.58, "hydrogen_bonds_accepted": 0, "angle_from_the_leaving_atom": 78}]}, {"point": "the products' complex", "molecules": "Si₃H₇O₉F₂⁻ + SiH₄O₄ + 2 H₂O", "free_energy_at_25_C_kJ_per_mol": {"ωB97M-V": 19.0, "PBE0-D3(BJ)": 24.4, "r²SCAN-D4": 12.0, "LC-ωPBE-D3(BJ)": 29.9, "ωB97M-V in C-PCM": 11.6}, "energy_without_thermal_terms_by_ωB97M-V_kJ_per_mol": -75.4, "centre": "Si6", "centre's_charge": 1.96, "centre's_neighbours": [{"atoms": "Si6–O13", "group": "OH(Si), which leaves", "length_ang": 3.905, "bond_order": 0, "charge": -0.92, "hydrogen_bonds_accepted": 1}, {"atoms": "Si6–O5", "group": "O(Si)", "length_ang": 1.733, "bond_order": 0.57, "charge": -1.03, "hydrogen_bonds_accepted": 0}, {"atoms": "Si6–F7", "group": "F", "length_ang": 1.775, "bond_order": 0.45, "charge": -0.62, "hydrogen_bonds_accepted": 1}, {"atoms": "Si6–O8", "group": "O(Si)", "length_ang": 1.657, "bond_order": 0.65, "charge": -1.02, "hydrogen_bonds_accepted": 0}, {"atoms": "Si6–F18", "group": "F", "length_ang": 1.638, "bond_order": 0.59, "charge": -0.6, "hydrogen_bonds_accepted": 0}, {"atoms": "Si6–O21", "group": "OH", "length_ang": 1.67, "bond_order": 0.69, "charge": -0.88, "hydrogen_bonds_accepted": 1}]}], "barrier": {"at_25_C_kJ_per_mol": {"ωB97M-V": 68.1, "PBE0-D3(BJ)": 81.2, "r²SCAN-D4": 73.1, "LC-ωPBE-D3(BJ)": 74.8, "ωB97M-V in C-PCM": 72.4}, "range_over_the_methods_kJ_per_mol": 13.1, "that_range_as_percent_of_ωB97M-V's_barrier": 19, "by_ωB97M-V_it_runs": "from the reactants' complex to saddle 2", "its_parts_by_ωB97M-V_kJ_per_mol": {"energy_in_a_vacuum": 87.7, "the_continuum": -20.3, "zero_point_energy": -0.7, "thermal_enthalpy": -0.2, "minus_T_times_entropy": 1.6}, "the_same_rise_by_the_structures'_B3LYP-D4_kJ_per_mol": 83.8}, "rates": [{"celsius": 25, "barrier_by_ωB97M-V_kJ_per_mol": 68.1, "log10_of_the_rate_per_second_with_1_mol_per_L_of_etchant": {"ωB97M-V": 0.9, "PBE0-D3(BJ)": -1.4, "r²SCAN-D4": 0.0, "LC-ωPBE-D3(BJ)": -0.3, "ωB97M-V in C-PCM": 0.1}, "log10_of_the_dilute_rate_constant_from_the_separate_reactants_by_ωB97M-V_L_per_mol_s": 3.4}, {"celsius": 80, "barrier_by_ωB97M-V_kJ_per_mol": 68.2, "log10_of_the_rate_per_second_with_1_mol_per_L_of_etchant": {"ωB97M-V": 2.8, "PBE0-D3(BJ)": 0.8, "r²SCAN-D4": 2.0, "LC-ωPBE-D3(BJ)": 1.6, "ωB97M-V in C-PCM": 2.1}}], "net_reaction": {"about": "That bond's reaction with the neutral reagent, between separate molecules in the continuum with no explicit water, each at 1 mol/L but for water, which is pure. Against eight measured equilibria, ωB97M-V's net reactions are 28 kJ/mol (109%) too favourable for the four in which HF replaces a borate's OH, and 6 (47%) off on average for the rest. Against the NBS tables (Wagman et al., J. Phys. Chem. Ref. Data 11, Suppl. 2, 1982), ωB97M-V in SMD hydrates a lone HF 14 kJ/mol (43%) too weakly, and a water 4 kJ/mol (16%) too strongly, which by itself makes the side with HF too high.", "smiles": "F + O[Si](O)(O)O[Si](F)(O[Si](O)(O)O)O[Si](O)(O)O >> O[Si](O)(O)O + O[Si](O)(O)O[Si](F)(F)O[Si](O)(O)O", "free_energy_at_25_C_kJ_per_mol": {"ωB97M-V": -15.2, "PBE0-D3(BJ)": -9.4, "r²SCAN-D4": -15.6, "LC-ωPBE-D3(BJ)": -10.3, "CCSD(T)": -14.7, "ωB97M-V in C-PCM": -9.6}, "energy_without_thermal_terms_by_ωB97M-V_kJ_per_mol": 5.0}, "other_saddles_or_held_points": {"about": "These are the structures' own B3LYP-D4 energies, with no thermal terms, above the reactants' complex. None is on the paths above.", "list": [{"between": ["intermediate 1", "an adduct"], "is_a_saddle": true, "energy_kJ_per_mol": 65.7, "changing_bonds_ang": ["Si–O 2.66"]}, {"between": ["the products' complex", "an adduct"], "is_a_saddle": true, "energy_kJ_per_mol": 79.6, "changing_bonds_ang": ["Si–O 2.19"]}, {"between": ["the products' complex", "an adduct"], "is_a_saddle": true, "energy_kJ_per_mol": 99.8, "changing_bonds_ang": ["Si–O 2.46"]}, {"between": ["intermediate 1", "an adduct"], "is_a_saddle": true, "energy_kJ_per_mol": 104.1, "changing_bonds_ang": ["O–H 1.55", "O–H 1.14", "O–H 1.03", "O–H 1.29"]}, {"between": ["an adduct", "an adduct"], "is_a_saddle": true, "energy_kJ_per_mol": 112.7, "changing_bonds_ang": ["O–H 1.53", "O–H 1.03", "O–H 1.18", "O–H 1.24", "O–H 1.07", "O–H 1.42"]}]}, "starts_in_the_search": 9468, "series": ["SiF–OSi(OH)₃, with F or OSi(OH)₃ on the centre, in which what changes is the number of OSi(OH)₃ groups on the centre", "Si(OSi(OH)₃)₂F–OSi(OH)₃ with each etchant"], "structures_ang": {"the separate cluster": ["O 1.447 1.631 1.562", "Si 2.224 1.327 0.147", "O 2.985 -0.105 0.112", "O 3.304 2.518 -0.088", "O 1.029 1.376 -0.967", "Si -0.309 0.701 -1.556", "F -0.598 1.353 -2.981", "O -1.577 1.007 -0.609", "Si -2.195 1.024 0.904", "O -2.295 -0.567 1.300", "O -3.701 1.633 0.920", "O -1.255 1.888 1.903", "O -0.114 -0.884 -1.768", "Si -0.033 -2.355 -1.057", "O -1.381 -2.660 -0.209", "O 0.190 -3.532 -2.154", "O 1.323 -2.264 -0.135", "H 1.941 1.616 2.397", "H 2.442 -0.926 0.035", "H 3.981 2.428 -0.775", "H -2.549 -0.827 2.199", "H -3.829 2.592 0.853", "H -0.273 1.814 1.831", "H -1.755 -1.947 0.363", "H -0.559 -3.847 -2.684", "H 1.557 -2.996 0.456"], "the reactants' complex": ["O -1.006 -2.782 -0.125", "Si 0.544 -2.928 -0.642", "O 0.673 -2.718 -2.242", "O 1.128 -4.381 -0.195", "O 1.479 -1.853 0.170", "Si 1.669 -0.333 0.664", "F 3.056 -0.293 1.466", "O 1.796 0.669 -0.583", "Si 1.420 1.927 -1.563", "O 2.671 2.967 -1.688", "O 1.031 1.359 -3.025", "O 0.255 2.825 -0.845", "O 0.511 0.107 1.689", "Si -0.910 0.890 1.972", "O -0.666 2.239 2.838", "O -1.883 -0.076 2.832", "O -1.534 1.328 0.517", "F -0.495 -0.644 -3.136", "O 0.762 4.139 1.564", "O -1.594 -2.703 2.561", "O -2.151 -0.599 -1.193", "H -1.535 -2.018 -0.487", "H 0.231 -1.909 -2.652", "H 0.728 -5.183 -0.565", "H 3.439 2.716 -2.222", "H 0.422 0.554 -3.092", "H -0.496 2.334 -0.423", "H -0.158 2.983 2.415", "H -1.775 -1.067 2.756", "H -1.812 0.614 -0.126", "H 0.367 5.024 1.585", "H 0.653 3.829 0.637", "H -1.363 -2.802 1.607", "H -0.814 -3.017 3.043", "H -3.070 -0.652 -1.497", "H -1.575 -0.550 -2.016"], "saddle 1": ["O -1.585 -3.750 -0.206", "Si 0.006 -3.760 -0.616", "O 0.272 -3.653 -2.220", "O 0.624 -5.223 -0.234", "O 0.788 -2.583 0.203", "Si 0.700 -0.985 0.534", "F 2.100 -0.949 1.426", "O 1.176 0.079 -0.603", "Si 1.015 1.464 -1.434", "O 0.711 1.139 -3.000", "O -0.160 2.389 -0.735", "O 2.381 2.344 -1.410", "O -0.269 -0.445 1.741", "Si -1.579 0.475 2.023", "O -1.245 1.801 2.897", "O -2.604 -0.471 2.874", "O -2.198 0.951 0.567", "F -1.060 -1.087 -0.570", "O 3.111 2.940 1.129", "O 0.454 3.541 1.685", "O -0.657 -1.215 -3.131", "H -1.943 -2.844 -0.182", "H -0.017 -2.831 -2.682", "H 0.573 -5.523 0.685", "H 0.214 0.304 -3.188", "H -0.979 1.960 -0.401", "H 2.721 2.590 -0.509", "H -0.634 2.482 2.511", "H -3.437 -0.094 3.195", "H -2.095 0.217 -0.085", "H 3.359 2.126 1.595", "H 2.223 3.177 1.483", "H 0.241 4.482 1.786", "H 0.224 3.310 0.753", "H -0.973 -1.109 -2.196", "H -1.454 -1.247 -3.683"], "intermediate 1": ["O 2.470 -0.235 1.124", "Si 2.607 0.786 -0.164", "O 4.193 0.965 -0.568", "O 2.056 2.265 0.285", "O 1.905 0.166 -1.456", "Si 0.431 -0.334 -2.201", "F 1.180 -0.308 -3.662", "O 0.364 -1.773 -1.377", "Si -0.055 -2.556 -0.031", "O -0.448 -4.114 -0.360", "O 1.138 -2.542 1.074", "O -1.401 -1.871 0.622", "O -0.424 0.979 -1.680", "Si -1.311 1.992 -0.805", "O -2.860 1.498 -0.697", "O -1.363 3.475 -1.501", "O -0.647 2.182 0.688", "F -1.004 -0.846 -3.106", "O 1.392 0.569 3.407", "O -1.129 0.177 2.394", "O -3.030 -1.107 -1.413", "H 2.137 0.132 1.993", "H 4.800 1.279 0.118", "H 1.102 2.315 0.530", "H 0.232 -4.691 -0.738", "H 1.691 -1.715 1.101", "H -2.107 -1.626 -0.028", "H -3.052 0.563 -0.955", "H -0.552 4.004 -1.527", "H -0.840 1.472 1.360", "H 0.451 0.437 3.138", "H 1.476 1.522 3.567", "H -1.258 -0.610 1.805", "H -1.927 0.242 2.940", "H -2.397 -1.107 -2.171", "H -3.822 -1.582 -1.707"], "saddle 2": ["O -0.449 -1.794 4.010", "Si -0.992 -1.170 2.603", "O -2.238 -2.047 2.045", "O -1.384 0.368 3.012", "O 0.186 -1.109 1.480", "Si 1.001 -1.476 0.143", "F 2.071 -2.548 0.782", "O 2.037 -0.404 -0.454", "Si 2.774 0.460 -1.627", "O 4.402 0.398 -1.458", "O 2.386 2.029 -1.437", "O 2.410 -0.148 -3.091", "O -0.626 -0.163 -0.903", "Si -1.017 1.334 -0.528", "O 0.194 2.259 0.093", "O -2.211 1.417 0.636", "O -1.524 2.085 -1.906", "F 0.335 -2.516 -0.885", "O -2.656 -1.869 -0.577", "O -0.177 -0.687 -3.449", "O 0.896 2.024 2.662", "H -0.170 -2.721 4.033", "H -2.455 -2.003 1.069", "H -1.784 0.878 2.265", "H 4.857 -0.422 -1.703", "H 1.606 2.215 -0.854", "H 1.451 -0.343 -3.299", "H 0.473 2.156 1.046", "H -3.044 0.958 0.443", "H -1.775 3.018 -1.845", "H -1.918 -1.225 -0.786", "H -3.475 -1.398 -0.790", "H -0.625 -0.010 -3.979", "H -0.429 -0.485 -2.497", "H 0.169 1.453 2.989", "H 1.698 1.486 2.756"], "the products' complex": ["O 0.322 -0.220 2.590", "Si -1.254 -0.658 2.787", "O -1.910 0.753 3.345", "O -1.438 -1.862 3.887", "O -1.916 -1.210 1.436", "Si -1.941 -0.746 -0.233", "F -2.043 -0.376 -1.967", "O -1.836 0.879 0.074", "Si -0.976 2.211 0.369", "O 0.588 1.772 0.674", "O -1.626 3.026 1.627", "O -0.960 3.247 -0.888", "O 1.166 -0.831 -2.597", "Si 1.278 0.793 -2.765", "O -0.263 1.354 -2.846", "O 2.117 1.241 -4.098", "O 2.112 1.500 -1.558", "F -3.444 -1.377 -0.393", "O 3.087 -2.043 -1.211", "O 1.496 -2.106 1.057", "O -0.573 -1.651 -0.552", "H 1.928 -1.295 -2.142", "H -2.840 0.737 3.617", "H -1.121 -1.710 4.790", "H 0.684 1.083 1.373", "H -1.815 2.446 2.393", "H -0.729 2.821 -1.742", "H -0.989 0.723 -2.614", "H 1.830 0.899 -4.957", "H 1.653 1.582 -0.687", "H 3.864 -1.475 -1.091", "H 0.884 -0.910 2.148", "H 2.647 -2.072 -0.327", "H 1.472 -2.993 1.447", "H -0.145 -1.488 -1.418", "H 0.689 -2.043 0.473"]}, "run_times": ["search by a learned potential (OrbMol-v2) plus a model of solvation (36 atoms): 771 s on 32 vCPUs (Intel Xeon).", "convergence of saddles, with the descents to their ends, by B3LYP-D4 in C-PCM water, in PySCF, 7 runs (36 atoms): 1,416 to 2,065 s each on 16 vCPUs (AMD EPYC, Intel Xeon).", "relaxation of the lowest candidates by B3LYP-D4 in C-PCM water, in PySCF, 4 runs (26 to 36 atoms): 993 to 1,121 s each on 16 vCPUs (AMD EPYC, Intel Xeon).", "vibrations by B3LYP-D4 in C-PCM water, in PySCF, 11 runs (26 to 36 atoms): 688 to 1,654 s each on 32 vCPUs (AMD EPYC, Intel Xeon).", "def2-TZVPD single points in PySCF, in four functionals in SMD water, and in ωB97M-V also in C-PCM and a vacuum, 9 runs (36 atoms): 1,020 to 2,606 s each on 16 vCPUs (AMD EPYC).", "search by a learned potential (OrbMol-v2) plus a model of solvation, 3 runs (10 to 26 atoms): 170 to 701 s each on 16 vCPUs (AMD EPYC, Intel Xeon).", "relaxation of the lowest candidates by B3LYP-D4 in C-PCM water, in PySCF, 3 runs (2 to 10 atoms): 12 to 149 s each on 4 vCPUs (AMD EPYC, Intel Xeon).", "vibrations by B3LYP-D4 in C-PCM water, in PySCF, 3 runs (2 to 10 atoms): 7 to 75 s each on 4 vCPUs (AMD EPYC, Intel Xeon).", "search by a learned potential (OrbMol-v2) plus a model of solvation, 2 runs (2 to 9 atoms): 11 to 208 s each on 4 vCPUs (AMD EPYC).", "relaxation of the lowest candidates by B3LYP-D4 in C-PCM water, in PySCF (19 atoms): 353 s on 8 vCPUs (Intel Xeon).", "vibrations by B3LYP-D4 in C-PCM water, in PySCF (19 atoms): 598 s on 16 vCPUs (Intel Xeon).", "def2-TZVPD single points in PySCF, in four functionals in SMD water, and in ωB97M-V also in C-PCM and a vacuum (26 atoms): 890 s on 8 vCPUs (Intel Xeon).", "def2-TZVPD single points in PySCF, in four functionals in SMD water, and in ωB97M-V also in C-PCM and a vacuum, 4 runs (2 to 19 atoms): 11 to 899 s each on 4 vCPUs (AMD EPYC, Intel Xeon)."]}